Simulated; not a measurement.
{"formula": "C28H20CuN6O8S2", "space_group": "P-1", "property": "effective masses", "method": {"name": "r²SCAN+rVV10 without spin–orbit coupling or phonons, as the bare bands' conductivity masses, averaged over each edge's carriers at 300 K", "program": "The DFT code and BoltzTraP2 26.3.1"}, "notes": ["A carrier's mass is the harmonic mean over directions.", "The distance to the next band is the least at one k-point, among the states within 0.1 eV of the edge.", "A density-of-states mass is that of one band with both spins which would hold as many carriers.", "The moments are held in their order, which a real crystal may have lost at 300 K. Another order, even of nearly the same energy, can halve or double a heavy mass.", "Values are capped at 50 mₑ. A heavier mass is only rough, and the interpolation's noise can make it far too light.", "Coordinates of k are in the reciprocal axes of the conventional cell.", "The remaining notes are on the crystal's structure and ground state.", "Without a U, the gap in r²SCAN+rVV10 of a compound with moments on an open d shell can be several times too narrow.", "r²SCAN+rVV10 can choose the wrong magnetic order, or give one to a crystal that really has none."], "caution": "Some of these results are doubtful; see the notes after them.", "structure": {"cell": {"a": 7.233, "b": 9.105, "c": 11.326, "alpha": 89.1, "beta": 74.47, "gamma": 76.21}, "sites": [["Cu", "1a", 0, 0, 0], ["C", "2i", 0.0554, 0.7677, 0.5682], ["C", "2i", 0.0484, 0.6936, 0.8902], ["C", "2i", 0.0448, 0.4623, 0.7862], ["C", "2i", 0.0504, 0.4148, 0.1314], ["C", "2i", 0.0683, 0.8502, 0.3277], ["C", "2i", 0.0776, 0.895, 0.1989], ["C", "2i", 0.1133, 0.1236, 0.5842], ["C", "2i", 0.1151, 0.1663, 0.466], ["C", "2i", 0.235, 0.7396, 0.4786], ["C", "2i", 0.2414, 0.78, 0.359], ["C", "2i", 0.2433, 0.4466, 0.725], ["C", "2i", 0.2478, 0.6761, 0.8292], ["C", "2i", 0.2523, 0.2061, 0.9837], ["C", "2i", 0.3435, 0.5524, 0.7471], ["O", "2i", 0.0804, 0.0233, 0.8197], ["O", "2i", 0.2343, 0.8503, 0.1155], ["O", "2i", 0.3046, 0.1294, 0.2645], ["O", "2i", 0.4555, 0.1215, 0.4068], ["N", "2i", 0.07, 0.1893, 0.0275], ["N", "2i", 0.3051, 0.1373, 0.3726], ["N", "2i", 0.3948, 0.1127, 0.9007], ["H", "2i", 0.0343, 0.6188, 0.2301], ["H", "2i", 0.0469, 0.7398, 0.6623], ["H", "2i", 0.2484, 0.0684, 0.607], ["H", "2i", 0.319, 0.3509, 0.66], ["H", "2i", 0.3262, 0.7577, 0.8459], ["H", "2i", 0.3694, 0.6879, 0.5036], ["H", "2i", 0.3809, 0.7584, 0.2884], ["H", "2i", 0.3633, 0.0272, 0.8604], ["H", "2i", 0.4988, 0.5383, 0.6997], ["H", "2i", 0.4615, 0.8808, 0.1146], ["S", "2i", 0.2951, 0.3678, 0.0424]], "relaxed_in": "r²SCAN+rVV10", "starting_structure": "a measured one from the Crystallography Open Database"}, "values": {"electron_mass_mₑ": 47, "electron_masses_by_direction_mₑ": {"along a": 18, "at 7° from the normal to the ab plane": "over 50", "at 4° from the normal to the ac plane": "over 50"}, "electron_density_of_states_mass_mₑ": 13, "effective_density_of_conduction_states_at_300_K_per_cm3": 1.1e+21, "conduction_bottom_at": "zone-boundary point k = (0, 0.5, 0)", "distance_to_the_next_conduction_band_of_its_spin_eV": 0.07, "distance_to_the_conduction_bottom_of_the_other_spin_eV": 0.01, "hole_mass_mₑ": 22, "hole_masses_by_direction_mₑ": {"at 8° from a": 15, "at 8° from the normal to the ac plane": 16, "normal to the ab plane": "over 50"}, "hole_density_of_states_mass_mₑ": 6.9, "effective_density_of_valence_states_at_300_K_per_cm3": 4.6e+20, "valence_top_at": "zone-boundary point k = (0.5, 0, 0.5)", "distance_to_the_next_valence_band_of_its_spin_eV": 0.06, "distance_to_the_valence_top_of_the_other_spin_eV": 0.03}, "ground_state": {"method": "r²SCAN+rVV10", "program": "dft", "energy_above_hull_meV_per_atom": 314, "magnetic_order": "ferromagnetic", "kind_of_order_is_decided_in_this_method": false}, "notes_on_the_results": {"notes": ["Electrons, whose edge lies at the zone-boundary point k = (0, 0.5, 0): 17.8 mₑ along a, 140 at 7° from the normal to the ab plane and 860 at 4° from the normal to the ac plane, with a harmonic mean of 46.6. Their density-of-states mass, that of one band with both spins which would hold as many carriers as all their valleys do, is 12.7 mₑ. At the edge's own wavevector, the next band of its spin lies 0.22 eV higher. Among the states within 0.1 eV of the edge, that vertical distance falls to about 0.07 eV. The other spin's edge lies about 0.01 eV higher.", "Holes, whose edge lies at the zone-boundary point k = (0.5, 0, 0.5): 14.6 mₑ at 8° from a, 15.8 at 8° from the normal to the ac plane and 280 normal to the ab plane, with a harmonic mean of 22.2. Their density-of-states mass, that of one band with both spins which would hold as many carriers as all their valleys do, is 6.91 mₑ. At the edge's own wavevector, the next band of its spin lies 0.14 eV lower. Among the states within 0.1 eV of the edge, that vertical distance falls to about 0.06 eV. The other spin's edge lies about 0.03 eV lower.", "HSE06 puts the conduction bottom at Γ, so the electrons' masses may differ from these.", "HSE06 puts the valence top at zone-boundary point k = (0.5, 0, 0), so the holes' masses may differ from these.", "The remaining notes are on the crystal's structure and ground state.", "Its volume ends 5% smaller than in the measured structure from which it began. The calculation leaves out thermal and zero-point expansion.", "The magnetic order is undecided, since the lowest states are too close to rank with confidence. The spins lie 7.2 Å or more apart and hardly couple, so they would be paramagnetic at all but the lowest temperatures."], "on_the_method": {"known_error": "We have no test on magnets or on crystals of molecules or on bands as narrow as its electrons' and holes', whose masses depend strongly on the functional, and whose real carriers often hop as small polarons."}}, "run_times": {"this_property": ["r²SCAN+rVV10 single point with band energies, 5 runs (65 atoms, 72 k-points, spin-polarised): from 3.0 min (bands at 46 k-points) to 5.5 min (bands at 320 k-points) on 16 vCPUs (Intel Xeon), summing to 22 min.", "BoltzTraP2, band interpolation and Boltzmann transport (65 atoms, 12 bands, 145 irreducible k-points): 3 s on 4 vCPUs (AMD EPYC).", "Together these used 5.8 vCPU-hours."]}}